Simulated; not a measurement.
{"formula": "TiAu3", "space_group": "Pmmn", "property": "magnetic moments under pressure", "method": {"name": "r²SCAN, from cells of slightly less and more volume with the shape and atoms relaxed, at 0 K", "program": "dft", "known_error": "In our tests of r²SCAN on three strongly magnetic metals, the net moment's fall with pressure was within 12% of the measured one in two of them, but three times too small in YFe₂, and in 29 crystals whose d ln m/d ln V was 1 or more, another meta-GGA found no magnetic order in half, and typically differed by a factor of two in the rest."}, "notes": ["The values leave out spin–orbit coupling.", "The remaining notes are on the crystal's structure and ground state.", "r²SCAN can give a metal moments that are too large, or that the real one lacks, and can choose the wrong order."], "caution": "The crystal's structure or ground state is in some doubt; see the notes after the results.", "values": {"log_moment_slope_with_log_volume": 3.04, "hydrostatic_bulk_modulus_GPa": 159}, "structure": {"origin_choice": 2, "cell": {"a": 4.742, "b": 5.856, "c": 4.881}, "sites": [["Ti", "2a", 0.25, 0.25, 0.1588], ["Au", "2b", 0.25, 0.75, 0.1508], ["Au", "4e", 0.25, 0.0016, 0.6634]], "relaxed_in": "r²SCAN", "starting_structure": "a calculated one from the Alexandria database"}, "ground_state": {"method": "r²SCAN", "program": "dft", "energy_above_hull_meV_per_atom": 17, "magnetic_order": "antiferromagnetic"}, "notes_on_the_results": {"notes": ["With 2% less and more volume (steps of 0.02 in ln V), and the shape and atoms relaxed, in the same magnetic order, the pressure changes by +3.36 and −3.00 GPa, which is a bulk modulus of 159 GPa. Each 1% of volume changes a by 0.34%, b by 0.40% and c by 0.26%.", "The integral of the spin density's size, which is 0.19 μB per atom, changes by −5.74% when squeezed and by +6.41% when stretched, so d ln m/d ln V is 3.04.", "The remaining notes are on the crystal's structure and ground state.", "Learned potentials relaxed some other structures of this formula and put them higher, and DFT didn't calculate them, so one may still be lower."]}, "run_times": {"this_property": ["r²SCAN relaxation in a fixed cell, 8 runs (8 atoms, 672 k-points, spin-polarised): from 24 s (2 steps) to 76 s (3 steps) on 16 vCPUs (AMD EPYC), summing to 5.2 min."]}}